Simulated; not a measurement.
{"step": "Mo(CO)6* → Mo(CO)5* + CO*", "face": "Mo(321)", "about": "Part of a network of reactions for the thermal atomic layer deposition of Mo on itself. The slab was cut from the crystal at rev-vdW-DF2's lattice (a = 3.149 Å), and is 8.2 Å thick, with its lowest 45% of atoms held. It has narrow (110) terraces, between close-packed steps. In rev-vdW-DF2's tests of this slab with Cl, CO and an adatom, a finer k-mesh than the energies' moved an energy of adsorption by up to 0.02 eV (0.9%), a wider cell (where the site was the same) by 0.010 eV (0.5%), and more held layers by 0.007 eV (0.4%), where the percentages are of those energies' mean size.", "method": "Plane-wave PAW DFT in our DFT code. rev-vdW-DF2 made the structures and vibrations, from starts that learned potentials proposed, and r²SCAN+rVV10, optB88-vdW and RPBE are single points on those structures. optB88-vdW is close kin to rev-vdW-DF2, so their agreement shows little, and RPBE has no dispersion, so it binds large fragments too weakly. A star marks what is adsorbed. Each fragment is alone in its cell on a clean face, where a film that grows is crowded and rough. Energies are electronic, with no zero-point energy unless they say so. The slab is Mo99, with its lowest 45 atoms held, in a cell of 1.67 nm² by 25 Å, with a dipole correction. Its k-mesh is 2×2 shifted for structures and 2×2 shifted for energies, which are extrapolated from a Gaussian smearing of 0.2 eV. Each energy had a search for lower electronic states. rev-vdW-DF2's also tested for a magnet, and the other methods have spin only where it found one. Wavenumbers are with the slab held still, so by the reduced mass the stretch of a bond to one of its atoms is too low, by up to about half where that atom is much the lighter. Reactants and products are each at their lowest found, and apart, from runs that aren't among those timed here. For a metal complex that any cycle doses, a whole silane, H2, O2, O3 and N2O, that is only among the forms in which it lands from the gas. Free molecules and solids were relaxed in rev-vdW-DF2 too, in cells and meshes of their own, and each method has one cutoff for them and the slab. Atoms count as bonded within 1.22 times the sum of their covalent radii plus 0.1 Å, and hollows of different stacking aren't told apart.", "search": "The learned potential PET-MAD began 18 scans and 40 guesses with the bonds half made, and refined the lowest, which it also tried at 24 other places. Another learned potential climbed from 32 copies of the lowest tops. A second search began from a low pose of Mo(CO)6* that DFT had relaxed. DFT tried 5 of the lowest paths, and a lower one may exist. Moves between sites and conformers are taken to be faster than the step. One calculator jumped between all these structures, which is the likely cause of any warning on its trajectory's energy.", "known_errors": ["Against 15 barriers of small molecules on Ru, Rh, Ir and NiAl, derived from measurements (three are those of functionals that match molecular beams, one of them RPBE), the mean absolute error was 0.41 eV (46% of the mean size) in rev-vdW-DF2, 0.50 (55%) in r²SCAN+rVV10, 0.35 (39%) in optB88-vdW and 0.16 (18%) in RPBE. On average rev-vdW-DF2 put the 7 from the gas 0.56 eV (77%) too low, the 5 splittings on the surface 0.29 eV (31%) too low and the 3 recombinations 0.28 eV (22%) too high. In rev-vdW-DF2, 29 differences between them of over 0.2 eV (0.87 on average) were 58% off, and 86% had the right sign. So rev-vdW-DF2 missed our pass mark (0.2 eV and 25%, with differences under 50% off and 85% right in sign). RPBE met it. Trends between faces are barely tested. No measured case had a halogen, a precursor or a large ligand, or was on Mo or a silicide.", "In all 26 whole reactions that were checked against tabulated enthalpies (of metal halides, carbonyls and RuO₄), all four methods put the way from the gaseous precursor to the film too far uphill, by a mean 1.6 to 1.9 eV a molecule (47% to 57% of the mean size). Their spread doesn't show this error, and how it's shared among the steps is unknown.", "A random 162 steps were searched again on PET-MAD alone, about three times as hard and from another seed. In rev-vdW-DF2 its top was over 0.1 eV lower (about 14% of a typical barrier) in 24, and that much higher in 11. Only 10 of the lower ones were converged saddles that lead to the products, and those were at most 0.5 eV lower.", "As a test of the program alone, VASP made r²SCAN+rVV10 single points on the same structures for 1099 steps of smaller fragments without spin. Its barriers differed from our DFT code's by a mean 0.004 eV (0.6% of their mean size), and by at most 0.03."], "outcome": "The top is a saddle that was converged on DFT's forces, with a negative curvature along its mode. DFT relaxations from its two sides gave the structures before and after it. Those could stop at 0.05 eV/Å, so either may be a shelf and no true minimum.", "top_above_the_reactants_eV": {"rev-vdW-DF2": 0.02, "r²SCAN+rVV10": -0.01, "optB88-vdW": 0.02, "RPBE": 0.01, "range": "0.03 eV, of values near zero (0.03 eV without RPBE)"}, "top_above_the_free_molecule_eV": {"rev-vdW-DF2": -5.33, "r²SCAN+rVV10": -5.97, "optB88-vdW": -4.92, "RPBE": -2.39, "range": "3.58 eV, 77% of their mean size (1.05 eV without RPBE)", "signs": "agree"}, "reaction_energy_eV": {"rev-vdW-DF2": -1.11, "r²SCAN+rVV10": -1.24, "optB88-vdW": -0.99, "RPBE": -0.91, "range": "0.33 eV, 31% of their mean size (0.25 eV without RPBE)", "signs": "agree"}, "rates": {"about": "By transition-state theory, at kT/h over the highest in free energy of the top and the two sides, with no tunnelling, diffusion or count of equivalent paths. Where two fragments meet, a constant is per site, and is to be multiplied by both coverages. The adsorbate's atoms vibrate harmonically on a rigid slab, with imaginary modes and those under 50 cm⁻¹ raised to that, which understates the entropy of what is loosely bound.", "°C": [200, 300, 400], "forward": {"rev-vdW-DF2_zero_point_change_to_the_top_eV": -0.01, "rev-vdW-DF2_prefactor_over_the_top_at_300_°C_per_s": "3.5e+12", "log10_rate_constant_per_s": {"rev-vdW-DF2": [12.4, 12.5, 12.5], "r²SCAN+rVV10": [12.7, 12.7, 12.7], "optB88-vdW": [12.4, 12.4, 12.5], "RPBE": [12.5, 12.5, 12.5], "range": [0.3, 0.3, 0.2], "range_without_RPBE": [0.3, 0.3, 0.2]}}, "backward": {"rev-vdW-DF2_zero_point_change_to_the_top_eV": 0.04, "rev-vdW-DF2_prefactor_over_the_top_at_300_°C_per_s": "6.8e+12", "log10_rate_constant_per_s": {"rev-vdW-DF2": [0.4, 2.5, 4.1], "r²SCAN+rVV10": [-0.8, 1.6, 3.3], "optB88-vdW": [1.5, 3.5, 4.9], "RPBE": [2.5, 4.3, 5.6], "range": [3.3, 2.7, 2.3], "range_without_RPBE": [2.3, 1.9, 1.6]}}, "from_the_gas": {"about": "Of an ideal gas that is trapped at every collision, and then either leaves or takes this step, on 15 sites a nm².", "collisions_per_site_and_s_at_10_Pa": [5000.0, 4500.0, 4200.0], "log10_chance_per_collision": {"rev-vdW-DF2": [0.0, 0.0, 0.0], "r²SCAN+rVV10": [0.0, 0.0, 0.0], "optB88-vdW": [0.0, 0.0, 0.0], "RPBE": [0.0, 0.0, 0.0], "range": [0.0, 0.0, 0.0], "range_without_RPBE": [0.0, 0.0, 0.0]}}}, "in_rev-vdW-DF2": {"apart": {"Mo(CO)6*": "Mo to 5 Mo; C to 3 Mo (×2); O to 2 Mo (×3); C to 4 Mo; C to 2 Mo", "Mo(CO)5*": "Mo to 5 Mo; C to 3 Mo (×2); O to 2 Mo (×3); C to 2 Mo; C to 4 Mo", "CO*": "C to 4 Mo; O to 1 Mo"}, "along_the_path": {"before": {"eV_against_the_top_on_the_structures_mesh": -0.02, "parting_Mo1–C12_Å": 2.14, "bonded": "Mo to 5 Mo; C to 3 Mo (×2); O to 2 Mo (×3); C to 4 Mo; C to 2 Mo"}, "top": {"eV_against_the_top_on_the_structures_mesh": 0.0, "parting_Mo1–C12_Å": 2.39, "bonded": "Mo to 5 Mo; C to 3 Mo (×2); O to 2 Mo (×3); C to 4 Mo; C to 2 Mo"}, "after": {"eV_against_the_top_on_the_structures_mesh": -0.68, "parting_Mo1–C12_Å": 4.49, "bonded": "Mo to 5 Mo; C to 3 Mo (×3); O to 2 Mo (×2); C to 1 Mo; C to 4 Mo; O to 3 Mo; O to 1 Mo"}}, "at_the_top": {"bonds_to_the_slab_Å": {"Mo1–Mo(s)": [2.86, 2.87, 2.96, 3.08, 3.18], "C2–Mo(s)": [2.14, 2.15, 2.51], "O3–Mo(s)": [2.12, 2.27], "C4–Mo(s)": [2.14, 2.29, 2.33], "O5–Mo(s)": [2.12, 2.27], "C10–Mo(s)": [2.2, 2.24, 2.27, 2.37], "O11–Mo(s)": [2.13, 2.17], "C12–Mo(s)": [2.14, 2.41]}, "own_bonds_Å": {"Mo1–C2": 2.22, "C2–O3": 1.38, "Mo1–C4": 2.15, "C4–O5": 1.37, "Mo1–C6": 2.05, "C6–O7": 1.15, "Mo1–C8": 2.03, "C8–O9": 1.15, "Mo1–C10": 2.23, "C10–O11": 1.43, "Mo1–C12": 2.39, "C12–O13": 1.19}, "bader_charge_e": -3.88, "bader_charges_e": {"Mo1": 1.23, "C2": -0.26, "O3": -1.06, "C4": -0.25, "O5": -1.07, "C6": 0.92, "O7": -1.09, "C8": 0.91, "O9": -1.09, "C10": -0.48, "O11": -1.03, "C12": 0.45, "O13": -1.07}, "work_function_eV": {"clean": 4.46, "with_it": 4.98}, "d_band_centre_of_the_bonded_atoms_when_clean_eV": -0.18, "largest_move_of_a_slab_atom_Å": 0.28, "wavenumbers_cm-1": "112i 40 57 62 78 87 128 132 144 196 217 236 243 277 300 319 336 351 352 375 383 393 401 407 411 424 434 451 471 485 494 532 558 791 914 974 1684 1990 2015", "structure_Å": "Mo1 0.00 0.00 1.29; C2 2.02 0.51 0.53; O3 3.17 0.29 1.26; C4 -1.26 1.71 0.97; O5 -2.19 2.51 1.58; C6 0.84 1.09 2.82; O7 1.24 1.72 3.68; C8 -1.13 -0.66 2.85; O9 -1.73 -1.01 3.76; C10 -1.44 -1.36 0.27; O11 -1.81 -2.54 0.97; C12 1.25 -1.93 1.97; O13 1.23 -2.59 2.97; Mo(s) 0.05 -0.92 -1.53; Mo(s) -2.03 0.55 -0.66; Mo(s) 0.44 2.11 -0.58; Mo(s) 0.13 -2.95 0.10; Mo(s) 2.41 -1.58 0.21; Mo(s) 2.41 0.53 -1.57; Mo(s) 4.85 -0.13 0.03; Mo(s) -1.49 3.79 0.05; Mo(s) -3.92 2.35 0.12; Mo(s) -2.39 -2.26 -1.58; Mo(s) -2.30 -4.40 0.03"}}, "notes": ["Whatever has over nine atoms other than H is in a wider cell than the rest. Each energy is taken against its own cell's clean slab."], "run_times": ["a search for a fragment's poses with the learned potential PET-MAD (112 atoms): 2,072 s on 16 vCPUs (Intel Xeon).", "a search for a step's saddles with the learned potential PET-MAD, 2 runs (112 atoms): 1,400 to 1,976 s each on 16 vCPUs (AMD EPYC, Intel Xeon).", "rev-vdW-DF2 search for a saddle and its ends in our DFT code, with the learned potential PET-MAD choosing the steps, 3 runs (112 atoms): 2,321 to 4,402 s each on 16 vCPUs (AMD EPYC, Intel Xeon).", "rev-vdW-DF2 relaxation of a slab in our DFT code (99 atoms): 82 s on 16 vCPUs (AMD EPYC).", "rev-vdW-DF2 single point on a slab in our DFT code, with a search for lower electronic states, 3 runs (99 to 112 atoms): 57 to 800 s each on 16 vCPUs (AMD EPYC, Intel Xeon).", "r²SCAN+rVV10 single point on a slab in our DFT code, with a search for lower electronic states, 2 runs (99 to 112 atoms): 197 to 359 s each on 16 vCPUs (AMD EPYC, Intel Xeon).", "optB88-vdW single point on a slab in our DFT code, with a search for lower electronic states, 2 runs (99 to 112 atoms): 90 to 119 s each on 16 vCPUs (AMD EPYC, Intel Xeon).", "RPBE single point on a slab in our DFT code, with a search for lower electronic states, 2 runs (99 to 112 atoms): 51 to 69 s each on 16 vCPUs (AMD EPYC, Intel Xeon).", "searches for saddles and their ends with a learned potential, and not DFT (112 atoms): 14 s on one shared H100.", "rev-vdW-DF2 force constants of an adsorbate by finite differences in our DFT code, 3 runs (112 atoms): 1,342 to 2,389 s each on 16 vCPUs (Intel Xeon)."]}